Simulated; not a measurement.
{"material": "amorphous SiO₂/largely crystalline HfO₂ with an oxide layer of 75% Nb and 25% Ba", "family": "dipole layers between amorphous silica and largely crystalline hafnia", "design": {"dopant": "Nb", "codopant": "Ba", "share": 25}, "added_cations_1e14_per_cm2": {"Ba": 1.81, "Nb": 5.44}, "method": "Learned potentials made this structure. NEP89 quenched the two films, and PET-MAD relaxed them, and then, with every mass set to 25 u, melted the middle of the stack at 5000 K, held it at 3200 K for 4.5 ps, cooled it to 1400 K in 9 ps and then to 100 K, and relaxed it. r²SCAN at 500 eV (PAW, Γ point, dipole correction) then relaxed it for up to 12 steps, towards 0.12 eV/Å. Atoms tagged 0 stayed where the potentials put them, and those tagged 2 moved as one body. The undoped stacks' and crystalline oxides' values were calculated beforehand in the DFT code, with the same PAW files. A threshold shift is the vacuum step of a blank, which is the same stack with a layer of HfO₂, less this stack's.", "check_against_measurements": "This method missed its check: for six elements, differences between mean shifts were 0.32 V off, where 0.25 was allowed and predicting no change gives 0.44. That supports a large change's direction, and not its size. The other quantities are unchecked. No measured shift was compared for Ba. No measured shift was compared for Nb.", "limits": "There is no silicon channel, gate metal or fixed charge, and the layer was put at the interface by hand. The potentials have no explicit long-range electrostatics. PET-MAD's energies favour large dipoles more than r²SCAN's do, so it probably exaggerates differences between layers. The slab's free faces can set its gap. The melt's height is fixed by an assumed volume for each oxide, which the added thickness mostly repeats.", "note": "This is one small glass. Its step scatters from glass to glass by 0.6 to 1.2 V, depending on the layer, so only the mean of many is a prediction. A state's shares are as the DFT code divides it among the atoms, and another division would give other shares.", "zero_of_the_shifts": "The blank only adds HfO₂ to HfO₂, which should shift nothing, yet its vacuum step lies 0.26 ± 0.05 V from that of the stack with no layer, for an unknown cause. So the zero of these shifts is unsure by about that much, and those from the blank were mostly more negative than the measured ones.", "threshold_shift_of_all_cells_V": {"mean": -0.672, "standard_error": 0.066, "cells": 127, "mean_from_the_stack_with_no_layer": -0.406}, "r2SCAN": {"vacuum_step_hafnia_less_silica_eV": -0.78, "slab_gap_eV": 3.003, "highest_filled_state_shares": {"Si": 0.08, "O": 0.92, "Hf": 0.0, "Ba": 0.0, "Nb": 0.0}, "lowest_empty_state_shares": {"Si": 0.01, "O": 0.29, "Hf": 0.01, "Ba": 0.0, "Nb": 0.69}, "threshold_shift_V": -0.182, "largest_force_left_eV_per_angstrom": 0.119, "dopants": {"Ba": {"effective_coordination_number": 6.09, "oxygen_bond_angstrom": 2.716, "share_of_its_oxygens_on_Si": 0.31, "share_of_its_oxygens_on_Hf": 0.69}, "Nb": {"effective_coordination_number": 4.74, "oxygen_bond_angstrom": 1.933, "share_of_its_oxygens_on_Si": 0.28, "share_of_its_oxygens_on_Hf": 0.52}}, "Si_O_Si_bridges": 42, "oxygens_on_one_Si": 11, "O_O_bonds": 0}, "structure_from_the_learned_potentials": {"cell_angstrom": [10.5, 10.5, 30.0], "elements": "Si O Si O O Si Si O Si O O O O Si O Si O O O O Si O Si O O Si Si Si O O O O Si O O Si O O O Si O O O Si O Si O O O O O O O Si Si O O O O O O O Si Si Si O Si O O Si O O Hf Hf Hf Hf Hf O O O Hf Hf O Hf Hf O O O O O O Hf O O O O O O Hf Hf O Hf O O O O O O Hf O O O Hf O Hf O Hf Hf O O O O O Hf O Hf O O O O O Hf Hf O Hf Hf O O O O O O O O O O Ba Nb O Nb Nb O O O O Ba O Nb O O O Nb O O Nb O O O O", "tags": "1111001010010000000001011110000101010010101000101011001100011111111100112221222221112211211212121111121211121212221211212212121212211221211121221111111111111111111111111", "positions_angstrom": [[7.536, 4.927, 9.262], [5.598, 3.692, 12.895], [2.562, 2.056, 13.909], [7.878, 0.917, 17.086], [0.617, 8.298, 5.936], [5.634, 7.336, 8.617], [6.969, 3.862, 12.073], [6.863, 6.361, 9.067], [9.912, 6.544, 10.61], [8.092, 10.269, 8.013], [0.619, 5.64, 6.072], [4.85, 7.962, 9.903], [3.835, 1.949, 5.446], [0.667, 4.243, 6.902], [4.625, 6.351, 7.791], [8.202, 0.136, 6.418], [4.425, 3.103, 7.688], [7.179, 9.641, 5.606], [0.771, 4.534, 8.501], [8.822, 2.155, 8.647], [4.677, 1.736, 8.526], [6.865, 4.03, 10.456], [8.435, 2.931, 7.28], [2.241, 8.732, 9.878], [5.678, 1.353, 11.764], [4.843, 4.142, 14.235], [4.125, 1.114, 11.385], [1.352, 7.004, 6.532], [7.817, 1.752, 6.295], [5.42, 7.312, 5.445], [9.778, 3.491, 6.58], [9.473, 6.81, 12.145], [3.579, 0.453, 6.089], [9.788, 4.62, 13.827], [2.006, 3.444, 6.47], [3.599, 8.558, 10.746], [9.753, 10.49, 5.938], [1.272, 7.04, 8.166], [3.216, 7.584, 12.011], [5.799, 8.831, 6.011], [1.858, 6.129, 14.489], [2.869, 7.014, 5.984], [9.704, 1.017, 14.401], [7.788, 0.97, 9.061], [6.238, 1.427, 8.85], [0.658, 9.84, 6.434], [8.998, 5.443, 9.821], [2.009, 0.063, 5.879], [0.896, 5.889, 10.702], [0.725, 9.852, 8.043], [7.962, 0.589, 10.609], [7.525, 2.684, 15.25], [3.978, 0.544, 7.667], [3.627, 3.347, 6.292], [8.859, 6.517, 16.264], [10.12, 8.002, 9.852], [5.976, 8.555, 7.604], [4.214, 4.76, 5.693], [7.401, 4.099, 7.803], [3.796, 2.791, 18.867], [7.416, 10.392, 13.144], [3.883, 1.769, 9.929], [8.89, 5.876, 13.343], [1.785, 5.234, 9.538], [7.239, 0.964, 12.035], [4.506, 5.72, 13.935], [0.926, 8.493, 9.005], [1.254, 3.011, 14.166], [4.566, 9.791, 5.528], [4.319, 6.324, 6.188], [2.549, 0.613, 14.65], [3.272, 5.019, 9.706], [6.953, 4.426, 23.023], [9.541, 2.673, 24.122], [4.29, 9.675, 24.115], [2.6, 8.164, 18.862], [9.543, 9.673, 24.119], [8.394, 0.926, 24.547], [5.544, 6.174, 22.539], [2.822, 6.175, 22.734], [1.707, 4.426, 23.026], [5.316, 6.175, 20.395], [3.934, 9.854, 18.705], [10.419, 2.689, 20.476], [9.54, 6.172, 24.121], [5.584, 4.429, 24.498], [9.428, 7.947, 20.683], [1.496, 4.476, 20.848], [0.334, 7.928, 24.488], [1.749, 6.181, 18.984], [4.177, 7.837, 20.21], [1.707, 7.926, 23.018], [1.362, 9.767, 18.997], [8.392, 4.426, 24.55], [2.474, 8.553, 16.911], [0.333, 4.421, 24.496], [9.47, 4.486, 20.686], [1.415, 0.979, 20.884], [3.445, 10.195, 16.206], [2.666, 1.028, 19.208], [4.161, 0.951, 20.673], [6.956, 7.921, 23.02], [6.698, 6.31, 18.875], [2.82, 2.678, 22.738], [9.399, 0.915, 20.735], [10.131, 3.231, 16.109], [9.238, 9.721, 18.869], [0.295, 2.668, 22.54], [5.288, 2.63, 20.338], [8.074, 6.172, 22.728], [6.672, 7.859, 20.891], [5.541, 2.684, 22.539], [6.957, 0.926, 23.02], [2.82, 9.676, 22.727], [0.046, 9.695, 20.503], [5.583, 0.927, 24.487], [7.928, 0.777, 19.255], [5.292, 9.666, 20.337], [8.394, 7.919, 24.547], [1.329, 2.831, 19.015], [8.069, 2.678, 22.733], [3.143, 7.93, 24.545], [4.073, 4.484, 20.595], [4.29, 2.677, 24.124], [1.455, 7.966, 20.832], [1.704, 0.926, 23.02], [5.488, 4.182, 15.733], [3.143, 0.924, 24.546], [5.223, 0.821, 16.148], [0.292, 9.677, 22.534], [5.584, 7.926, 24.491], [8.1, 7.963, 19.139], [8.09, 4.566, 19.104], [3.143, 4.429, 24.555], [4.292, 6.176, 24.124], [0.184, 6.231, 20.428], [5.543, 9.672, 22.532], [4.278, 5.65, 18.384], [8.851, 2.672, 19.004], [6.7, 4.358, 20.712], [0.299, 6.171, 22.541], [8.527, 6.807, 14.639], [0.334, 0.921, 24.494], [8.066, 9.673, 22.738], [7.9, 2.529, 12.443], [2.345, 0.94, 17.219], [0.02, 10.498, 16.639], [5.771, 5.557, 17.127], [6.463, 3.751, 18.014], [9.245, 2.713, 14.516], [1.008, 4.571, 15.588], [3.689, 3.08, 14.503], [8.586, 7.943, 16.987], [5.71, 7.091, 16.267], [3.923, 8.611, 14.665], [6.937, 9.223, 15.169], [3.016, 1.779, 12.362], [6.45, 2.086, 16.826], [2.15, 4.385, 16.943], [6.703, 0.915, 20.93], [9.312, 6.204, 18.907], [2.634, 4.37, 19.177], [6.728, 9.509, 18.954], [6.068, 1.562, 18.712], [3.287, 7.114, 13.837], [7.874, 5.361, 16.843], [7.565, 5.222, 12.695], [3.946, 10.0, 11.35], [10.384, 5.956, 16.291]]}, "structure_after_r2SCAN": {"cell_angstrom": [10.5, 10.5, 30.0], "elements": "Si O Si O O Si Si O Si O O O O Si O Si O O O O Si O Si O O Si Si Si O O O O Si O O Si O O O Si O O O Si O Si O O O O O O O Si Si O O O O O O O Si Si Si O Si O O Si O O Hf Hf Hf Hf Hf O O O Hf Hf O Hf Hf O O O O O O Hf O O O O O O Hf Hf O Hf O O O O O O Hf O O O Hf O Hf O Hf Hf O O O O O Hf O Hf O O O O O Hf Hf O Hf Hf O O O O O O O O O O Ba Nb O Nb Nb O O O O Ba O Nb O O O Nb O O Nb O O O O", "tags": "1111001010010000000001011110000101010010101000101011001100011111111100112221222221112211211212121111121211121212221211212212121212211221211121221111111111111111111111111", "positions_angstrom": [[7.536, 4.926, 9.253], [5.652, 3.614, 12.875], [2.627, 2.14, 13.847], [8.032, 1.01, 16.889], [0.617, 8.298, 5.936], [5.634, 7.336, 8.617], [7.025, 3.821, 12.057], [6.863, 6.361, 9.067], [9.897, 6.562, 10.548], [8.092, 10.269, 8.013], [0.619, 5.64, 6.072], [4.863, 7.999, 9.887], [3.835, 1.949, 5.446], [0.667, 4.243, 6.902], [4.625, 6.351, 7.791], [8.202, 0.136, 6.418], [4.425, 3.103, 7.688], [7.179, 9.641, 5.606], [0.771, 4.534, 8.501], [8.822, 2.155, 8.647], [4.677, 1.736, 8.526], [6.886, 4.026, 10.447], [8.435, 2.931, 7.28], [2.236, 8.715, 9.885], [5.736, 1.301, 11.738], [4.926, 4.185, 14.18], [4.176, 1.137, 11.369], [1.352, 7.004, 6.532], [7.817, 1.752, 6.295], [5.42, 7.312, 5.445], [9.778, 3.491, 6.58], [9.426, 6.846, 12.061], [3.579, 0.453, 6.089], [9.93, 4.69, 13.713], [2.006, 3.444, 6.47], [3.613, 8.587, 10.732], [9.753, 10.49, 5.938], [1.272, 7.04, 8.166], [3.309, 7.604, 12.001], [5.799, 8.831, 6.011], [2.068, 6.224, 14.436], [2.869, 7.014, 5.984], [9.866, 1.039, 14.401], [7.788, 0.97, 9.061], [6.238, 1.427, 8.85], [0.658, 9.84, 6.434], [9.009, 5.44, 9.766], [2.009, 0.063, 5.879], [0.885, 5.928, 10.674], [0.725, 9.852, 8.043], [7.999, 0.547, 10.583], [7.744, 2.832, 15.156], [3.978, 0.544, 7.667], [3.627, 3.347, 6.292], [8.996, 6.552, 16.149], [10.094, 8.02, 9.797], [5.976, 8.555, 7.604], [4.214, 4.76, 5.693], [7.401, 4.099, 7.803], [3.97, 2.918, 18.634], [7.527, 10.384, 13.112], [3.9, 1.789, 9.923], [8.94, 5.881, 13.271], [1.779, 5.261, 9.525], [7.308, 0.95, 12.011], [4.715, 5.769, 13.856], [0.928, 8.498, 9.0], [1.27, 3.027, 14.06], [4.566, 9.791, 5.528], [4.319, 6.324, 6.188], [2.699, 0.684, 14.536], [3.267, 5.064, 9.694], [7.156, 4.555, 22.813], [9.743, 2.802, 23.912], [4.493, 9.804, 23.904], [2.789, 8.258, 18.691], [9.746, 9.802, 23.909], [8.596, 1.056, 24.337], [5.747, 6.303, 22.328], [3.025, 6.304, 22.524], [1.909, 4.555, 22.815], [5.492, 6.319, 20.222], [4.128, 9.988, 18.405], [10.591, 2.784, 20.282], [9.742, 6.301, 23.911], [5.787, 4.558, 24.288], [9.632, 8.058, 20.522], [1.705, 4.611, 20.647], [0.537, 8.057, 24.278], [1.905, 6.313, 18.787], [4.388, 8.007, 20.004], [1.91, 8.056, 22.808], [1.565, 9.861, 18.823], [8.595, 4.555, 24.339], [2.586, 8.638, 16.728], [0.536, 4.55, 24.285], [9.675, 4.594, 20.5], [1.592, 1.104, 20.676], [3.613, 10.302, 16.122], [2.812, 1.175, 18.988], [4.345, 1.089, 20.421], [7.158, 8.05, 22.809], [6.856, 6.417, 18.695], [3.022, 2.807, 22.528], [9.581, 1.013, 20.516], [10.304, 3.392, 16.062], [9.426, 9.793, 18.674], [0.498, 2.797, 22.329], [5.499, 2.778, 20.078], [8.277, 6.301, 22.518], [6.882, 7.976, 20.687], [5.744, 2.813, 22.328], [7.16, 1.055, 22.81], [3.022, 9.806, 22.516], [0.237, 9.807, 20.308], [5.786, 1.056, 24.276], [8.13, 0.869, 19.014], [5.483, 9.85, 20.094], [8.596, 8.048, 24.337], [1.507, 2.955, 18.835], [8.272, 2.807, 22.523], [3.346, 8.059, 24.335], [4.274, 4.609, 20.378], [4.493, 2.806, 23.914], [1.664, 8.08, 20.631], [1.907, 1.055, 22.81], [5.619, 4.152, 15.664], [3.346, 1.053, 24.335], [5.372, 0.971, 15.954], [0.495, 9.806, 22.324], [5.787, 8.055, 24.28], [8.274, 8.057, 19.006], [8.274, 4.666, 18.957], [3.346, 4.558, 24.345], [4.495, 6.306, 23.914], [0.371, 6.35, 20.236], [5.745, 9.801, 22.321], [4.416, 5.818, 18.2], [9.009, 2.783, 18.822], [6.899, 4.507, 20.559], [0.502, 6.3, 22.331], [8.608, 6.835, 14.549], [0.536, 1.05, 24.283], [8.269, 9.802, 22.527], [7.966, 2.499, 12.37], [2.413, 1.025, 17.03], [0.211, 10.114, 16.377], [5.932, 5.612, 17.004], [6.553, 3.827, 17.998], [9.49, 2.76, 14.478], [1.178, 4.671, 15.475], [3.64, 3.284, 14.451], [8.724, 7.989, 16.846], [5.896, 7.078, 16.042], [4.169, 8.718, 14.579], [7.024, 9.311, 15.176], [3.114, 1.889, 12.319], [6.596, 2.205, 16.661], [2.322, 4.504, 16.84], [6.902, 1.039, 20.702], [9.479, 6.316, 18.741], [2.81, 4.494, 18.981], [6.914, 9.594, 18.725], [6.212, 1.582, 18.5], [3.512, 7.193, 13.816], [8.037, 5.374, 16.737], [7.611, 5.169, 12.703], [3.922, 10.037, 11.326], [10.548, 6.068, 16.143]]}, "run_times": ["melt and quench of 2 cells with the learned potential PET-MAD, 64 runs (169 atoms): 2,236 to 5,344 s each on 4 vCPUs (AMD EPYC, Intel Xeon).", "r²SCAN relaxation, 127 runs (169 atoms): 127 to 1,087 s each on 16 vCPUs (AMD EPYC, Intel Xeon).", "HSE06 single point, 4 runs (169 atoms): 777 to 958 s each on 16 vCPUs (Intel Xeon)."]}